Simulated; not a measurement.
{"formula": "AgCuAl2Te4", "space_group": "I-42m", "property": "point defect", "of": {"defect": "Cu on Ag's site"}, "method": {"name": "r²SCAN+rVV10 supercell at one k-point, searched from several starting structures in PBEsol, corrected for its size, and set against HSE06's band edges", "program": "VASP 6.6.1, with our DFT code for the band edges and the permittivity, and pydefect 0.10.1 for the correction"}, "notes": ["Charges from +2 to −2 were calculated, in a supercell of 48 atoms whose images lie 11.4 Å apart. There, at one mean-value k-point, away from Γ, VASP relaxed 15 defect structures with PBEsol, and then, with r²SCAN+rVV10, the best at each charge that the defect held. A relaxation stops, often at its first step in the second functional, once it is predicted to gain under 4 meV more in the first or 8 meV in the second, and that gain is counted. One that runs out of steps may have up to 50 meV left. The size correction (after Kumagai and Oba) uses a static permittivity of 9.5 to 10.0 by axis.", "Where Cu has a partly filled d or f shell, its levels are less sure, since r²SCAN misplaces such a shell.", "An electron that might trap itself beside it wasn't sought. Only the nearest neighbours are listed, so longer bonds may be left out.", "The remaining notes are on the crystal's structure and ground state.", "r²SCAN+rVV10 puts Cu's and Ag's filled d levels too high, so such a compound's gap is typically 0.6 to 1.1 eV too narrow, and can close.", "With spin–orbit coupling a gap in r²SCAN+rVV10 is usually too narrow, so it needn't be nearer the real one than the gap without."], "values": {"host_band_gap_eV": 1.49, "stable_charges": [0], "transition_levels": [], "formation_energy_with_fermi_level_at_valence_band_top_eV": {"0": -0.07}, "formation_energy_with_fermi_level_in_mid_gap_eV": -0.07, "growth_for_these_energies": {"favours_the_defect": "most", "chemical_potentials_from_elements_at_0_K_eV": {"Cu": 0.0, "Ag": 0.0}, "in_equilibrium_with": ["the phases into which the crystal would decompose, in its place", "solid AgAlTe₂ from the Materials Project", "solid CuAlTe₂ from the Materials Project"]}}, "structure": {"cell": {"a": 6.072, "c": 12.382}, "sites": [["Ag", "2a", 0, 0, 0], ["Cu", "2b", 0, 0, 0.5], ["Al", "4d", 0, 0.5, 0.25], ["Te", "8i", 0.2368, 0.2368, 0.3747]], "relaxed_in": "r²SCAN+rVV10", "starting_structure": "a calculated one from the Alexandria database"}, "ground_state": {"method": "r²SCAN+rVV10", "program": "our DFT code", "energy_above_hull_meV_per_atom": 22, "magnetic_order": "none"}, "notes_on_the_results": {"notes": ["Aligned by the mean electrostatic potential, HSE06's valence-band top lies 0.41 eV below r²SCAN+rVV10's, and its conduction-band bottom 0.06 eV above r²SCAN+rVV10's, whose gap is 1.02 eV with the supercell's settings. These values leave out spin–orbit coupling, which narrows the ground state's gap by 0.17 eV. Unless it is said below, a deep level stays put while those edges move, so its depth changes by that edge's shift.", "The defect is neutral at every Fermi level, with no level in the gap.", "At a charge of 0, it has 4 Te at 2.59 Å, where Ag had 4 Te at 2.74 Å.", "These energies put the crystal 22 meV per atom above its competing phases of other formulas, which is within the functional's error, so it is taken as level with them, which narrows the chemical potentials' range or fixes them.", "When neutral it costs about nothing, so it mixes freely with the host."], "on_the_method": {"known_error": "This sort of defect wasn't checked systematically, but donors' levels deeper than 0.1 eV were 0.4 eV from measured ones on average, and anion vacancies' 0.6 eV; formation energies were 0.5 eV off for Schottky and Frenkel pairs, nearly all in halides, and a like calculation of neutral oxygen vacancies was 0.8 eV off."}}, "run_times": {"this_property": ["Our DFT code, r²SCAN single point, 2 runs (8 atoms): 7 s (36 k-points) and 14 s (200 k-points) on 4 vCPUs (AMD EPYC).", "Our DFT code, r²SCAN single point with band energies, 2 runs (8 atoms, 36 k-points): 10 s (bands at 14 k-points) and 15 s (bands at 49 k-points) on 4 vCPUs (AMD EPYC).", "Our DFT code, HSE06 single point with band energies (8 atoms, 75 k-points, bands at 3 k-points): 83 s on 16 vCPUs (AMD EPYC).", "Our DFT code, r²SCAN single point with band energies (8 atoms, 75 k-points, bands at 4 k-points): 8 s on 4 vCPUs (AMD EPYC).", "Our DFT code, r²SCAN DFPT Γ-point phonons, permittivity and Born charges with their ground state (8 atoms, 5×5×5 k-mesh, 9×9×9 k-mesh for the density and further k-points of its own for the field's response): 2.0 min on 16 vCPUs (AMD EPYC).", "pydefect, finite-size charge corrections, 12 runs: 2 to 3 s each on 4 vCPUs (AMD EPYC), summing to 25 s.", "Its runs, timed or not, include those on the perfect crystal, and any on an element, but not those behind its hull of competing phases."]}}